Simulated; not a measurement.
{"formula": "K3Na2AgF9", "space_group": "C2/m", "property": "band gap", "method": {"name": "HSE06, without phonons or spin–orbit coupling", "program": "dft", "known_error": "We have no test on such magnets, and in our tests on 44 magnetic insulators of 3d metals HSE06 missed the measured gap by 0.7 eV on average."}, "notes": ["The least direct gap is taken within one spin.", "Coordinates of k are in the reciprocal axes of the conventional cell.", "The remaining notes are on the crystal's structure and ground state.", "Without a U, r²SCAN can turn an insulating oxide or halide with moments into a metal.", "r²SCAN can give a metal moments that are too large, or that the real one lacks, and can choose the wrong order."], "caution": "The crystal's structure or ground state is in some doubt; see the notes after the results.", "values": {"band_gap_eV": 0.32, "gap_type": "indirect", "valence_top_at": "Γ", "conduction_bottom_at": "zone-boundary point k = (1, 0, −0.5)", "least_direct_gap_eV": 0.38, "least_direct_gap_at": "zone-boundary point k = (1, 0, −0.5)", "sizes_of_the_largest_moments_within_atomic_spheres_μB": {"Ag": 0.42, "F": 0.16}}, "structure": {"cell": {"a": 10.394, "b": 5.97, "c": 7.426, "beta": 92}, "sites": [["K", "2a", 0, 0, 0], ["K", "4i", 0.3386, 0, 0.2757], ["Na", "4i", 0.3312, 0, 0.8253], ["Ag", "2c", 0, 0, 0.5], ["F", "2b", 0, 0.5, 0], ["F", "4e", 0.25, 0.25, 0], ["F", "4i", 0.1271, 0, 0.6958], ["F", "8j", 0.1016, 0.2398, 0.3726]], "relaxed_in": "r²SCAN", "starting_structure": "a calculated one from the Alexandria database"}, "ground_state": {"method": "r²SCAN", "program": "dft", "energy_above_hull_meV_per_atom": 37, "band_gap_eV": 0.0, "magnetic_order": "ferromagnetic"}, "notes_on_the_results": {"notes": ["Both edges belong to the majority spin.", "The remaining notes are on the crystal's structure and ground state.", "The crystal's relaxation moved far from the starting structure.", "The crystal's relaxation began in space group P-3m1 with 15 atoms in the primitive cell, and didn't keep that symmetry.", "The ground state's Fermi level lies about 0.1 eV below a gap of about 0.4 eV, with 1 hole between them for every 15 atoms."]}, "run_times": {"this_property": ["HSE06 single point with band energies, 3 runs (15 atoms, 75 k-points, spin-polarised): from 54 s to 86 s (both of those: bands at 11 k-points) on 16 vCPUs (Intel Xeon), summing to 3.5 min.", "PBEsol+U single point, 6 runs (15 atoms, 16 k-points, spin-polarised): 7 to 20 s each on 4 vCPUs (Intel Xeon), summing to 86 s.", "PBEsol+U search for the lowest filling of the orbitals (15 atoms, 16 k-points, spin-polarised, light settings): 56 s on 4 vCPUs (Intel Xeon).", "Together these used 66 vCPU-minutes."]}}